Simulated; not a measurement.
{"formula": "MgNiCuGa", "space_group": "F-43m", "property": "plasma frequency and Fermi velocity", "method": {"name": "r²SCAN", "program": "The DFT code and BoltzTraP2 26.3.1", "known_error": "In our tests on 28 metals, its plasma frequencies missed the measured ones by 13% in the median and were mostly too high, most of all in the magnets Fe and FeSn, at 1.7 and 2.6 times the measured."}, "notes": ["BoltzTraP2 interpolated the bands from 145 irreducible k-points. The sums over the Fermi surface are at 300 K, without spin–orbit coupling. The plasma frequency is Drude's, unscreened. All electrons are taken to have one mean free path λ, which isn't calculated. Correlations that make electrons heavier are left out."], "structure": {"cell": {"a": 5.939}, "sites": [["Mg", "4a", 0, 0, 0], ["Ni", "4c", 0.25, 0.25, 0.25], ["Cu", "4d", 0.75, 0.75, 0.75], ["Ga", "4b", 0.5, 0.5, 0.5]], "relaxed_in": "r²SCAN", "starting_structure": "a calculated one from the Open Quantum Materials Database"}, "values": {"plasma_frequency_eV": 7.5, "rms_fermi_velocity_1e5_m_per_s": 8.89, "resistivity_times_mean_free_path_1e-16_ohm_m2": 7.84}, "ground_state": {"method": "r²SCAN", "program": "dft", "energy_above_hull_meV_per_atom": 84, "magnetic_order": "none"}, "notes_on_the_results": {"notes": ["On their own k-mesh, these sums have 0.36 states per eV and atom at the Fermi level."]}, "run_times": {"this_property": ["r²SCAN single point with band energies, 3 runs (4 atoms, 1,024 k-points): from 7 s (bands at 56 k-points) to 12 s (bands at 320 k-points) on 4 vCPUs (AMD EPYC), summing to 29 s.", "BoltzTraP2, band interpolation and Boltzmann transport, 2 runs (4 atoms, 3 bands): 8 s (56 irreducible k-points) and 10 s (145 irreducible k-points) on 4 vCPUs (AMD EPYC).", "Together these used 3.1 vCPU-minutes."]}}